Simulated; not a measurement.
{"formula": "Hf", "space_group": "P6_3/mmc", "property": "the elastic constants, and the bulk, shear and Young's moduli, in HSE06+D3", "method": {"name": "small strains in HSE06, starting from the crystal as relaxed in HSE06+D3", "program": "dft", "run_in": "HSE06+D3", "as_run": ["The DFT code strained the relaxed crystal in HSE06+D3. Its stresses are corrected for a coarse k-mesh by runs of r²SCAN+rVV10. r²SCAN has next to no gap there, so that correction is rough."], "in_general": "The crystal is relaxed in HSE06, with D3 dispersion if its ground state is in HSE06+D3 or has layers, chains or molecules, and strained slightly along each independent direction, in its magnetic order. Each cell's atoms are relaxed on a coarse k-mesh, and r²SCAN's change of stress on a fine one corrects for that, except in magnetic, correlated or nearly gapless insulators. The moduli are Hill's means at 0 K. The DFT code relaxes the crystal and each strained cell's atoms, and gives the stresses. Our own scripts combine them and fit the constants."}, "caution": "Some of these results are doubtful; see the notes after them.", "structure": {"cell": {"a": 3.169, "c": 4.997}, "sites": [["Hf", "2c", "1/3", "2/3", 0.25]], "relaxed_in": "HSE06+D3", "starting_structure": "a measured one from the Crystallography Open Database"}, "values": {"bulk_modulus_in_HSE06+D3_in_GPa": 118, "shear_modulus_in_HSE06+D3_in_GPa": 77, "Young's_modulus_in_HSE06+D3_in_GPa": 189}, "notes_on_the_results": {"notes": ["The DFT code strained the relaxed crystal in HSE06+D3. Its stresses are corrected for a coarse k-mesh by runs of r²SCAN+rVV10. r²SCAN has next to no gap there, so that correction is rough.", "Elastic constants in GPa (atoms relaxed under strains of about 2%, x along a and y in the plane of a and b): C₁₁ = 218, C₁₂ = 70.7, C₁₃ = 63.9, C₃₃ = 225, C₄₄ = 78.3.", "A polycrystal, by Hill's mean: bulk modulus 118 GPa, shear modulus 76.8 GPa, Young's modulus 189 GPa, Poisson's ratio 0.23.", "With 1,764 k-points on the coarse mesh in place of 1,152, the bulk and shear moduli are 117 and 76.7 GPa, and single strains' stiffnesses move by up to 1%.", "Held at the hybrid's lattice and not its own, and with its atoms relaxed, r²SCAN+rVV10 gives a bulk modulus of 119 GPa and a shear modulus of 64.3 GPa."], "on_the_method": {"caveats": ["With 1,764 k-points on the coarse mesh in place of 1,152, the bulk and shear moduli are 117 and 76.7 GPa, and single strains' stiffnesses move by up to 1%."]}}, "run_times": {"this_calculation": ["r²SCAN+rVV10 relaxation in a fixed cell for the elastic constants, 5 runs (2 atoms, 11,492 k-points): from 5 s (1 step) to 59 s (3 steps) on 16 vCPUs (AMD EPYC), summing to 2.1 min.", "HSE06+D3 relaxation in a fixed cell for the elastic constants, 4 runs (2 atoms, 1,152 k-points): from 32 s (1 step) to 3.4 min (2 steps) on 16 vCPUs (AMD EPYC), summing to 7.2 min.", "r²SCAN+rVV10 single point for the elastic constants, 10 runs (2 atoms): from 3 s (1,152 k-points) to 12 s (1,764 k-points) on 4 vCPUs (AMD EPYC), summing to 72 s.", "r²SCAN+rVV10 single point for the elastic constants, 2 runs (2 atoms, 11,492 k-points): 11 to 15 s each on 16 vCPUs (AMD EPYC).", "HSE06+D3 single point for the elastic constants, 4 runs (2 atoms, 1,764 k-points): 54 s to 2.6 min each on 16 vCPUs (AMD EPYC), summing to 6.8 min.", "Together these used 4.5 vCPU-hours."]}}